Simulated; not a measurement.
{"formula": "GdB6", "space_group": "Pm-3m", "property": "the elastic constants, and the bulk, shear and Young's moduli", "method": {"name": "small strains, starting from the crystal as relaxed in vdW-DF-cx", "program": "VASP 6.6.1", "run_in": "vdW-DF-cx", "as_run": ["VASP strained the relaxed crystal, in vdW-DF-cx."], "in_general": "The cell is strained slightly along each independent direction, its atoms are relaxed, and the elastic constants are read from the stresses, in the ground state's own method and magnetic order. The moduli are Hill's means for a dense polycrystal at 0 K. They say how a perfect crystal gives at first, and nothing of when it yields or breaks. Our DFT code, VASP or ABINIT gives the forces and stresses, and our own scripts fit the constants to them. Outside our DFT code they also relax the atoms, and they correct VASP's stress for its cutoff."}, "notes": ["VASP strained the relaxed crystal, in vdW-DF-cx."], "caution": "Some of these results are doubtful; see the notes after them.", "structure": {"cell": {"a": 4.105}, "sites": [["Gd", "1a", 0, 0, 0], ["B", "6f", 0.1985, 0.5, 0.5]], "relaxed_in": "vdW-DF-cx", "starting_structure": "a measured one from the Crystallography Open Database"}, "values": {"bulk_modulus_in_GPa": 170, "shear_modulus_in_GPa": 94, "Young's_modulus_in_GPa": 239}, "notes_on_the_results": {"notes": ["Elastic constants in GPa (atoms relaxed under strains of about 2%, averaged over magnetic domains): C₁₁ = 465, C₁₂ = 22.3, C₄₄ = 48.8.", "A polycrystal, by Hill's mean: bulk modulus 170 GPa, shear modulus 94.4 GPa, Young's modulus 239 GPa, Poisson's ratio 0.27. The crystal is so anisotropic that the mean is only a rough guide, since Reuss's and Voigt's bounds put the shear modulus between 70.9 and 118 GPa."]}, "run_times": {"this_calculation": ["The learned potential PET-OMat, finite-difference Hessian to precondition DFT's relaxation, 5 runs (14 atoms): 9 s each on 4 vCPUs (AMD EPYC), summing to 45 s.", "VASP, vdW-DF-cx relaxation in a fixed cell for the elastic constants, 5 runs (14 atoms, 1,400 k-points, spin-polarised): from 5.8 min (2 steps) to 36 min (3 steps) on 16 vCPUs, summing to 1.7 h.", "Together these used 28 vCPU-hours."]}}